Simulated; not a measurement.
{"material": "amorphous C₄₈Si₂₇H₁₅N₁₀ at 2.221 g/cm³", "family": "covalent amorphous films", "design": {"base": "C", "second": "N", "second_percent": 10, "third": "Si", "third_percent": 27, "fourth": "H", "fourth_percent": 15, "packing": 82}, "nominal_atomic_percent": {"C": 48.0, "H": 15.0, "N": 10.0, "Si": 27.0}, "method": "One cell of this glass, which learned potentials quenched from the melt and DFT then relaxed. One cell's values scatter about the glass's. Springs hindered gas molecules from forming while it was hot, and where there is Si they also hinder any O from bonding to C or H. The density is an input. So fast a quench leaves far more dangling bonds than a real film has, and the composition may really crystallise or unmix. VASP then calculated the cells in r²SCAN+rVV10 at one k-point, without spin. A learned potential proposes how the ions follow a strain or a field, and directions in which it slides are pinned. That can leave one cell's modulus a fifth too high. The moduli are Voigt's averages, an upper bound. Neighbours are counted within 0.4 Å of the sum of their covalent radii but not across four-membered rings, and their means are over the atoms other than hydrogen. The mean bond length averages each kind of bond's median, and leaves out bonds to hydrogen. The formation energy is from the elements' crystals and molecules, with no correction. The electrons' responses are plain r²SCAN's. The spectrum is of independent electrons on a finer mesh, with the empty bands raised by HSE06's shift. The index is at 633 nm, from ε∞ in a finite field, with that spectrum's dispersion.", "check_against_measurements": {"summary": "Against measurements on deposited films, at their measured densities, this method's mean error, and its root-mean-square error in a change, were: Young's modulus 15% high and 31% (9 cases, and 4 with no value); index 31% high and 76% (10 cases, and 7 with no value); dielectric constant κ 4% low and 23% (13 cases, and 1 with no value). Over amorphous materials of all sorts, they were 1% high and 2% for 50 bond lengths, and 1% high and 13% for 53 coordination numbers. The index did no better than predicting no change. No formation energy or thermal conductivity was compared.", "properties": {"Young's modulus": {"bar": "missed, with an error in a change of 31%, against a bar of 22% and 143% for predicting no change", "least_change_taken_as_resolved": "37%"}, "dielectric constant κ": {"bar": "missed, with an error in a change of 23%, against a bar of 15% and 40% for predicting no change", "least_change_taken_as_resolved": "27%"}, "mean bond length": {"bar": "missed, with an error in a change of 2.7% among films, against a bar of 2% and 22% for predicting no change", "least_change_taken_as_resolved": "4%"}, "mean coordination number": {"bar": "missed, with an error in a change of 13% (15% among films), against a bar of 10% and 69% for predicting no change", "least_change_taken_as_resolved": "17%"}}, "failed": {"refractive index": "an error in a change of 76%, against a bar of 3.5% and 18% for predicting no change"}}, "atoms_in_the_cell": {"C": 53, "H": 17, "N": 11, "Si": 30}, "density_g_per_cm3": 2.221, "youngs_modulus_gpa": 157.977, "mean_coordination": 3.521, "mean_bond_length_angstrom": 1.761, "formation_energy_ev_per_atom": 0.138, "pressure_gpa": -2.143, "bulk_modulus_gpa": 99.842, "shear_modulus_gpa": 63.892, "hse06_gap_between_levels_at_gamma_ev": 0.616, "failures": ["It gave no response to a field. The electrons didn't reach self-consistency."], "structure_from_the_learned_potential": {"cubic_cell_side_angstrom": 10.726, "positions_angstrom": {"C": [[2.591, 5.538, 2.395], [1.061, 0.841, 5.105], [0.443, 6.162, 1.53], [1.623, 6.571, 2.119], [3.167, 4.833, 6.239], [4.988, 1.159, 4.444], [10.207, 3.395, 5.355], [9.49, 1.82, 9.368], [4.387, 1.43, 0.928], [4.379, 7.171, 2.146], [2.215, 4.334, 3.037], [9.584, 7.049, 7.732], [6.813, 3.093, 5.216], [5.393, 0.702, 5.653], [3.961, 5.85, 2.306], [3.139, 8.725, 5.395], [4.923, 4.825, 2.53], [3.545, 8.289, 2.303], [4.738, 7.747, 9.285], [4.241, 6.788, 10.08], [1.685, 2.538, 8.145], [0.603, 3.227, 4.513], [9.273, 5.562, 7.909], [9.513, 1.166, 6.201], [5.671, 9.778, 1.755], [2.043, 7.889, 2.772], [3.579, 0.954, 4.009], [3.208, 3.362, 3.379], [4.11, 8.663, 6.426], [9.869, 6.805, 1.418], [2.772, 2.204, 4.037], [9.851, 2.558, 6.439], [1.472, 2.092, 4.603], [9.915, 8.367, 1.343], [1.773, 8.496, 8.501], [8.181, 0.73, 6.78], [3.994, 1.806, 10.432], [0.956, 4.237, 3.636], [6.917, 1.107, 10.08], [3.94, 0.115, 8.498], [4.587, 3.613, 3.064], [10.519, 0.397, 5.565], [0.969, 5.489, 8.301], [7.485, 4.124, 5.746], [1.352, 0.232, 10.366], [3.1, 5.822, 5.317], [4.161, 9.55, 2.081], [10.143, 8.939, 10.621], [10.354, 4.775, 8.221], [0.592, 7.746, 5.672], [6.974, 3.489, 8.422], [5.891, 2.627, 7.902], [10.309, 1.281, 1.435]], "H": [[6.272, 9.456, 2.615], [5.445, 7.309, 1.997], [2.05, 8.505, 0.446], [0.308, 5.092, 3.564], [8.967, 8.767, 1.725], [3.189, 6.739, 10.351], [3.978, 5.792, 4.666], [6.089, 7.38, 4.947], [5.977, 9.097, 0.951], [0.452, 5.108, 1.262], [1.815, 2.031, 7.177], [5.956, 5.111, 2.358], [4.85, 5.971, 10.467], [5.103, 3.196, 7.401], [4.063, 4.226, 6.079], [1.142, 5.777, 9.352], [3.512, 4.508, 8.822]], "N": [[6.307, 6.262, 7.41], [8.141, 4.116, 0.354], [7.301, 6.598, 1.886], [8.595, 4.422, 3.042], [6.992, 2.08, 2.239], [7.735, 7.225, 9.839], [8.841, 8.877, 5.529], [8.981, 6.29, 4.59], [9.709, 2.216, 1.968], [8.745, 9.674, 8.453], [6.652, 8.704, 7.351]], "Si": [[10.255, 0.426, 10.448], [5.287, 1.361, 9.166], [5.983, 2.507, 3.617], [8.594, 6.184, 2.848], [0.505, 9.083, 2.626], [8.14, 6.179, 0.498], [3.514, 8.883, 8.409], [8.031, 9.582, 6.862], [4.188, 10.565, 6.713], [2.375, 4.339, 7.888], [2.539, 1.244, 9.353], [9.102, 8.191, 9.217], [6.207, 0.904, 1.124], [10.497, 2.879, 8.18], [2.597, 10.514, 5.128], [8.908, 4.559, 4.711], [10.432, 9.362, 4.973], [7.903, 2.872, 9.863], [7.464, 4.947, 7.466], [6.67, 1.717, 6.422], [0.787, 7.298, 7.57], [8.306, 3.241, 1.864], [5.718, 7.6, 6.357], [6.472, 7.493, 8.674], [9.504, 7.319, 5.855], [8.28, 0.574, 8.762], [2.126, 7.362, 4.736], [1.248, 0.359, 1.577], [3.398, 0.483, 2.219], [1.231, 9.088, 10.095]]}}, "structure_relaxed_by_dft": {"cubic_cell_side_angstrom": 10.726, "positions_angstrom": {"C": [[2.578, 5.478, 2.335], [1.085, 0.799, 5.086], [0.426, 6.151, 1.469], [1.609, 6.528, 2.058], [3.156, 4.797, 6.198], [5.003, 1.149, 4.515], [10.28, 3.405, 5.362], [9.483, 1.852, 9.388], [4.42, 1.439, 0.961], [4.374, 7.125, 2.09], [2.206, 4.282, 2.977], [9.591, 7.081, 7.742], [6.791, 3.152, 5.282], [5.402, 0.717, 5.744], [3.953, 5.807, 2.254], [3.131, 8.691, 5.389], [4.925, 4.81, 2.535], [3.543, 8.252, 2.272], [4.732, 7.791, 9.278], [4.241, 6.794, 10.047], [1.682, 2.556, 8.168], [0.553, 3.125, 4.388], [9.279, 5.596, 7.936], [9.603, 1.15, 6.207], [5.705, 9.751, 1.775], [2.042, 7.844, 2.74], [3.617, 0.903, 4.019], [3.207, 3.314, 3.348], [4.084, 8.636, 6.414], [9.84, 6.808, 1.399], [2.775, 2.147, 3.973], [9.913, 2.565, 6.452], [1.442, 1.996, 4.478], [9.901, 8.375, 1.355], [1.761, 8.561, 8.498], [8.214, 0.772, 6.772], [3.983, 1.863, 10.476], [0.927, 4.155, 3.543], [6.936, 1.129, 10.1], [3.939, 0.142, 8.567], [4.592, 3.605, 3.09], [10.528, 0.357, 5.556], [0.989, 5.521, 8.285], [7.559, 4.113, 5.81], [1.345, 0.256, 10.392], [3.073, 5.782, 5.262], [4.163, 9.502, 2.066], [10.124, 8.96, 10.627], [10.362, 4.811, 8.235], [0.617, 7.783, 5.674], [6.965, 3.537, 8.475], [5.885, 2.722, 7.971], [10.323, 1.295, 1.471]], "H": [[6.291, 9.448, 2.657], [5.445, 7.265, 1.955], [2.024, 8.504, 0.464], [0.293, 5.027, 3.476], [8.935, 8.758, 1.717], [3.186, 6.709, 10.306], [3.932, 5.746, 4.583], [6.039, 7.329, 4.901], [6.061, 9.087, 0.972], [0.423, 5.105, 1.15], [1.797, 2.009, 7.214], [5.96, 5.118, 2.39], [4.869, 5.983, 10.42], [5.083, 3.264, 7.456], [4.052, 4.177, 6.037], [1.195, 5.8, 9.34], [3.529, 4.533, 8.791]], "N": [[6.311, 6.282, 7.404], [8.082, 4.138, 0.386], [7.279, 6.584, 1.903], [8.569, 4.42, 3.103], [6.991, 2.071, 2.307], [7.717, 7.24, 9.828], [8.826, 8.891, 5.507], [8.997, 6.311, 4.607], [9.681, 2.246, 1.944], [8.715, 9.678, 8.441], [6.623, 8.731, 7.289]], "Si": [[10.236, 0.422, 10.481], [5.281, 1.379, 9.226], [5.978, 2.515, 3.665], [8.583, 6.184, 2.859], [0.524, 9.074, 2.594], [8.129, 6.198, 0.502], [3.505, 8.94, 8.465], [8.024, 9.612, 6.834], [4.166, 10.593, 6.776], [2.381, 4.346, 7.856], [2.527, 1.292, 9.408], [9.096, 8.209, 9.229], [6.218, 0.885, 1.165], [10.485, 2.908, 8.198], [2.609, 10.502, 5.164], [8.98, 4.596, 4.754], [10.429, 9.356, 4.926], [7.941, 2.855, 9.918], [7.478, 5.006, 7.52], [6.696, 1.745, 6.458], [0.803, 7.328, 7.573], [8.283, 3.245, 1.905], [5.703, 7.579, 6.32], [6.456, 7.536, 8.66], [9.507, 7.351, 5.873], [8.28, 0.585, 8.761], [2.117, 7.325, 4.692], [1.251, 0.384, 1.608], [3.423, 0.436, 2.206], [1.22, 9.121, 10.115]]}}, "run_times": ["melt and quenches on learned NEPs in LAMMPS, and an anneal on PET-MAD-S 1.6, 6 runs (111 to 114 atoms): 5,587 to 6,294 s each on 4 vCPUs (AMD EPYC).", "r²SCAN+rVV10 relaxation in VASP, 6 runs (111 to 114 atoms): 270 to 616 s each on 16 vCPUs (AMD EPYC, Intel Xeon).", "r²SCAN response to a field in VASP, with no result, 3 runs: 77 to 6,672 s each on 16 vCPUs (AMD EPYC).", "r²SCAN+rVV10 elastic constants in VASP, 6 runs (111 to 114 atoms): 601 to 1,064 s each on 16 vCPUs (AMD EPYC).", "HSE06 levels in VASP, 4 runs (111 to 114 atoms): 64 to 1,066 s each on 16 vCPUs (AMD EPYC, Intel Xeon).", "r²SCAN optical spectrum in VASP, 4 runs (111 to 114 atoms): 421 to 793 s each on 16 vCPUs (AMD EPYC).", "r²SCAN response to a field in VASP (114 atoms): 1,048 s on 16 vCPUs (Intel Xeon).", "r²SCAN+rVV10 force constants in VASP (114 atoms): 805 s on 16 vCPUs (Intel Xeon)."]}